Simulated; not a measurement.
{"formula": "Rb3PaV2Te6", "space_group": "C2/m", "property": "band gap", "method": {"name": "HSE06, without phonons or spin–orbit coupling", "program": "dft", "known_error": "We have no test on such magnets, and in our tests on four magnetic dioxides of actinides HSE06 missed the measured gap by 0.3 eV on average."}, "notes": ["HSE06 can open a false gap in a magnetic chalcogenide, pnictide or intermetallic compound of V, Cr, Fe, Co or Ni that is really a metal, or make a real gap far too wide: in one of our tests three times the measured one.", "Spin–orbit coupling, which is left out, splits a partly filled f shell, and may change this gap markedly.", "Coordinates of k are in the reciprocal axes of the conventional cell.", "The remaining notes are on the crystal's structure and ground state.", "Few compounds of Pa have been made, so a missing competing phase is likelier than usual.", "A partly filled 5f shell has several states in r²SCAN, and a calculation can end in one that is up to 0.1 eV per atom above the lowest, with another gap and another ranking of the magnetic orders.", "r²SCAN+rVV10 can choose the wrong magnetic order, or give one to a crystal that really has none."], "caution": "The crystal's structure or ground state is in some doubt; see the notes after the results.", "structure": {"cell": {"a": 7.369, "b": 12.75, "c": 8.804, "beta": 106.23}, "sites": [["Rb", "2a", 0, 0, 0], ["Rb", "4g", 0, 0.3379, 0], ["Pa", "2d", 0, 0.5, 0.5], ["V", "4h", 0, 0.1671, 0.5], ["Te", "4i", 0.214, 0, 0.6884], ["Te", "8j", 0.2378, 0.3258, 0.6905]], "relaxed_in": "r²SCAN+rVV10", "starting_structure": "a calculated one from the Alexandria database"}, "values": {"band_gap_eV": 1.9, "gap_type": "direct", "valence_top_at": "zone-boundary point k = (0.5, 0.5, 0)", "conduction_bottom_at": "zone-boundary point k = (0.5, 0.5, 0)", "least_direct_gap_eV": 1.9, "band_gap_with_spin_orbit_eV": null}, "ground_state": {"method": "r²SCAN+rVV10", "program": "dft", "energy_above_hull_meV_per_atom": 0, "band_gap_eV": 0.66, "band_gap_with_spin_orbit_eV": 0.59, "magnetic_order": "ferromagnetic", "kind_of_order_is_decided_in_this_method": false}, "notes_on_the_results": {"notes": ["Both edges belong to the majority spin.", "The valence bands are as high at the zone-boundary point k = (0, 1, 0), to within 0.01 eV.", "The conduction bands are as low at the zone-boundary point k = (0, 1, 0.5), to within 0.01 eV.", "HSE06 with spin–orbit coupling isn't set up here for magnets. The change that the coupling makes in r²SCAN+rVV10 would leave a gap of 1.82 eV, but what it does to this partly filled shell there needn't hold in HSE06.", "The remaining notes are on the crystal's structure and ground state.", "The ground state's moments on protactinium are the spins alone, without the orbital moments that spin–orbit coupling brings. The real moments on protactinium, and their order, may be quite different, or they may vanish.", "The magnetic order is undecided, since the lowest states are too close to rank with confidence."]}, "run_times": {"this_property": ["HSE06 single point with band energies, 2 runs (12 atoms, 3×3×3 k-mesh, bands at 9 k-points, spin-polarised): 11 min each on 16 vCPUs (Intel Xeon).", "PBEsol+U single point, 3 runs (12 atoms, 8 k-points, spin-polarised): 26 to 95 s each on 4 vCPUs (Intel Xeon), summing to 2.7 min.", "PBEsol+U search for the lowest filling of the orbitals (12 atoms, 8 k-points, spin-polarised, light settings): 89 s on 4 vCPUs (Intel Xeon).", "Together these used 6.3 vCPU-hours."]}}